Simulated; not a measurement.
{"material": "amorphous SiO₂/largely crystalline HfO₂ with an oxide layer of 75% Te and 25% La", "family": "dipole layers between amorphous silica and largely crystalline hafnia", "design": {"dopant": "Te", "codopant": "La", "share": 25}, "added_cations_1e14_per_cm2": {"La": 1.81, "Te": 5.44}, "method": "Learned potentials made this structure. NEP89 quenched the two films, and PET-MAD relaxed them, and then, with every mass set to 25 u, melted the middle of the stack at 5000 K, held it at 3200 K for 4.5 ps, cooled it to 1400 K in 9 ps and then to 100 K, and relaxed it. r²SCAN at 500 eV (PAW, Γ point, dipole correction) then relaxed it for up to 12 steps, towards 0.12 eV/Å. Atoms tagged 0 stayed where the potentials put them, and those tagged 2 moved as one body. The undoped stacks' and crystalline oxides' values were calculated beforehand in the DFT code, with the same PAW files. A threshold shift is the vacuum step of a blank, which is the same stack with a layer of HfO₂, less this stack's.", "check_against_measurements": "This method missed its check: for six elements, differences between mean shifts were 0.32 V off, where 0.25 was allowed and predicting no change gives 0.44. That supports a large change's direction, and not its size. The other quantities are unchecked. No measured shift was compared for Te.", "limits": "There is no silicon channel, gate metal or fixed charge, and the layer was put at the interface by hand. The potentials have no explicit long-range electrostatics. PET-MAD's energies favour large dipoles more than r²SCAN's do, so it probably exaggerates differences between layers. The slab's free faces can set its gap. The melt's height is fixed by an assumed volume for each oxide, which the added thickness mostly repeats.", "note": "This is one small glass. Its step scatters from glass to glass by 0.6 to 1.2 V, depending on the layer, so only the mean of many is a prediction. A state's shares are as the DFT code divides it among the atoms, and another division would give other shares.", "zero_of_the_shifts": "The blank only adds HfO₂ to HfO₂, which should shift nothing, yet its vacuum step lies 0.26 ± 0.05 V from that of the stack with no layer, for an unknown cause. So the zero of these shifts is unsure by about that much, and those from the blank were mostly more negative than the measured ones.", "threshold_shift_of_all_cells_V": {"mean": -0.716, "standard_error": 0.081, "cells": 128, "mean_from_the_stack_with_no_layer": -0.451}, "r2SCAN": {"vacuum_step_hafnia_less_silica_eV": -0.482, "slab_gap_eV": 3.478, "highest_filled_state_shares": {"O": 0.71, "Si": 0.02, "Hf": 0.01, "Te": 0.25, "La": 0.0}, "lowest_empty_state_shares": {"O": 0.45, "Si": 0.03, "Hf": 0.03, "Te": 0.46, "La": 0.03}, "threshold_shift_V": -0.808, "largest_force_left_eV_per_angstrom": 0.046, "dopants": {"La": {"effective_coordination_number": 6.22, "oxygen_bond_angstrom": 2.501, "share_of_its_oxygens_on_Si": 0.07, "share_of_its_oxygens_on_Hf": 0.86}, "Te": {"effective_coordination_number": 3.55, "oxygen_bond_angstrom": 1.935, "share_of_its_oxygens_on_Si": 0.38, "share_of_its_oxygens_on_Hf": 0.52}}, "Si_O_Si_bridges": 43, "oxygens_on_one_Si": 9, "O_O_bonds": 0}, "structure_from_the_learned_potentials": {"cell_angstrom": [10.5, 10.5, 30.0], "elements": "O O O Si O Si Si Si Si O O O Si O O Si O O Si O Si O O Si O Si O Si O Si O O O O O Si O O Si O Si O O O O O O Si O O O O O O O Si O Si Si Si Si O Si O O O O O Si O O O O Hf O Hf Hf O O O O O O O O O Hf Hf O O O Hf O Hf O O O O Hf O Hf O O O Hf O Hf Hf O O O O Hf Hf Hf O Hf Hf O Hf O O O Hf Hf Hf O O O Hf O Hf O O O O O O O O Hf O O O O Te O Te O Te O O Te Te La O O O O O O O O O O La Te", "tags": "10100111100101111100001100001000111111010101001000010001111010110101010022122122122221112121112222212211211121221221111211112212122111212111122211111111111111111111111", "positions_angstrom": [[5.639, 6.163, 10.247], [8.64, 5.703, 7.558], [2.105, 9.787, 9.14], [5.654, 4.928, 6.748], [6.681, 10.021, 8.857], [6.264, 1.055, 9.081], [4.355, 5.419, 10.946], [1.407, 8.341, 11.981], [1.678, 4.82, 9.271], [6.353, 4.644, 8.194], [8.553, 8.902, 7.44], [1.972, 2.519, 12.207], [1.719, 0.686, 8.539], [7.716, 6.322, 11.819], [8.12, 9.08, 17.371], [9.682, 0.043, 11.32], [2.475, 6.58, 16.429], [10.092, 1.619, 11.279], [2.967, 1.622, 5.97], [2.766, 3.223, 5.659], [8.082, 9.222, 8.937], [2.188, 3.916, 8.028], [7.631, 7.893, 9.767], [0.967, 2.457, 10.962], [8.873, 7.211, 5.411], [7.969, 4.474, 8.405], [9.904, 9.843, 5.399], [2.728, 4.519, 6.612], [3.076, 5.272, 9.977], [0.227, 0.651, 5.94], [0.451, 7.987, 6.78], [4.494, 1.259, 5.476], [8.404, 1.001, 17.421], [9.171, 10.04, 9.843], [8.434, 4.571, 9.934], [2.644, 8.323, 9.383], [1.65, 1.659, 9.769], [3.889, 6.5, 12.081], [8.563, 2.838, 6.017], [5.433, 2.127, 13.393], [8.208, 5.837, 5.987], [6.352, 1.79, 10.399], [2.876, 1.287, 7.564], [7.438, 3.66, 12.154], [8.455, 3.114, 7.63], [5.592, 3.574, 5.883], [4.835, 4.044, 11.595], [9.53, 8.482, 6.226], [0.432, 0.506, 7.555], [6.58, 5.996, 5.94], [1.726, 0.815, 5.277], [0.728, 7.26, 12.966], [4.114, 5.325, 6.874], [0.811, 6.047, 8.566], [7.326, 1.817, 5.601], [6.709, 7.204, 10.903], [5.84, 8.232, 11.883], [5.918, 3.54, 12.699], [4.208, 8.058, 11.706], [1.43, 6.865, 7.314], [8.334, 4.837, 11.536], [1.761, 5.754, 6.163], [1.967, 2.347, 13.855], [0.79, 3.961, 10.319], [8.563, 4.352, 5.331], [1.61, 7.703, 10.49], [5.712, 1.647, 7.715], [4.08, 8.396, 10.108], [5.797, 2.002, 6.144], [3.092, 3.274, 14.566], [2.737, 7.598, 7.945], [9.898, 2.016, 5.636], [8.075, 3.15, 22.909], [9.549, 10.149, 24.294], [9.547, 7.998, 20.148], [9.551, 3.149, 24.294], [1.712, 8.399, 23.19], [4.269, 8.538, 20.246], [0.345, 4.897, 24.661], [2.825, 6.649, 22.906], [4.389, 6.683, 18.456], [5.546, 6.651, 22.712], [8.404, 1.4, 24.722], [3.153, 4.899, 24.72], [8.073, 6.652, 22.91], [10.155, 5.639, 14.943], [0.479, 6.592, 20.594], [10.107, 10.022, 17.031], [0.344, 8.4, 24.664], [1.626, 2.991, 19.059], [5.545, 10.149, 22.713], [5.238, 10.281, 20.63], [9.065, 5.15, 17.579], [8.041, 4.799, 19.329], [0.298, 3.148, 22.706], [5.593, 1.398, 24.669], [2.827, 3.149, 22.905], [8.404, 8.401, 24.722], [4.299, 3.148, 24.296], [6.339, 10.375, 18.863], [6.962, 1.4, 23.198], [3.152, 1.4, 24.719], [9.643, 10.4, 15.009], [6.8, 4.87, 21.068], [6.964, 4.9, 23.196], [6.702, 8.529, 21.029], [6.553, 10.452, 16.624], [0.204, 10.002, 20.591], [0.296, 10.148, 22.707], [4.824, 9.22, 16.696], [0.296, 6.65, 22.707], [8.405, 4.902, 24.721], [7.859, 8.564, 19.331], [6.96, 8.4, 23.199], [1.714, 4.897, 23.19], [4.24, 1.475, 20.379], [0.297, 6.137, 16.963], [5.259, 3.236, 20.617], [9.597, 5.109, 20.496], [4.296, 10.148, 24.297], [4.636, 0.951, 15.83], [7.027, 6.65, 19.177], [1.536, 4.886, 21.132], [5.342, 6.647, 20.442], [1.713, 1.399, 23.19], [9.549, 6.65, 24.293], [1.481, 8.415, 21.038], [5.594, 4.898, 24.666], [3.602, 4.118, 17.634], [4.297, 6.648, 24.296], [5.548, 3.148, 22.712], [7.794, 1.483, 19.292], [6.969, 9.677, 14.769], [0.484, 3.039, 14.185], [3.151, 8.399, 24.718], [2.159, 9.894, 16.541], [0.344, 1.4, 24.661], [6.736, 1.414, 21.087], [1.168, 6.552, 18.743], [9.192, 2.866, 19.545], [0.417, 3.265, 20.571], [2.824, 10.149, 22.906], [8.073, 10.15, 22.91], [5.592, 8.399, 24.671], [2.949, 8.828, 12.429], [4.112, 5.723, 16.847], [0.436, 9.644, 11.85], [0.694, 5.254, 13.464], [6.895, 1.97, 15.77], [3.494, 9.982, 15.243], [0.941, 4.113, 16.704], [0.781, 9.939, 18.71], [5.189, 2.858, 15.215], [2.003, 2.661, 17.27], [9.278, 2.941, 15.967], [6.606, 3.233, 19.015], [0.013, 8.075, 16.678], [8.475, 10.313, 12.411], [5.911, 4.424, 14.086], [4.319, 4.951, 20.539], [9.763, 4.819, 12.296], [0.348, 1.562, 16.881], [0.997, 1.336, 21.064], [2.215, 0.808, 14.271], [8.821, 10.402, 20.019], [2.716, 8.467, 18.362], [8.601, 9.215, 14.004]]}, "structure_after_r2SCAN": {"cell_angstrom": [10.5, 10.5, 30.0], "elements": "O O O Si O Si Si Si Si O O O Si O O Si O O Si O Si O O Si O Si O Si O Si O O O O O Si O O Si O Si O O O O O O Si O O O O O O O Si O Si Si Si Si O Si O O O O O Si O O O O Hf O Hf Hf O O O O O O O O O Hf Hf O O O Hf O Hf O O O O Hf O Hf O O O Hf O Hf Hf O O O O Hf Hf Hf O Hf Hf O Hf O O O Hf Hf Hf O O O Hf O Hf O O O O O O O O Hf O O O O Te O Te O Te O O Te Te La O O O O O O O O O O La Te", "tags": "10100111100101111100001100001000111111010101001000010001111010110101010022122122122221112121112222212211211121221221111211112212122111212111122211111111111111111111111", "positions_angstrom": [[5.568, 6.236, 10.188], [8.64, 5.703, 7.558], [2.132, 9.792, 9.099], [5.654, 4.928, 6.748], [6.681, 10.021, 8.857], [6.185, 1.026, 9.102], [4.319, 5.474, 10.93], [1.366, 8.456, 11.971], [1.65, 4.816, 9.264], [6.353, 4.644, 8.194], [8.553, 8.902, 7.44], [1.802, 2.659, 12.196], [1.719, 0.686, 8.539], [7.608, 6.318, 11.808], [7.856, 9.52, 17.407], [9.634, 0.096, 11.313], [2.171, 7.0, 16.473], [9.971, 1.688, 11.23], [2.967, 1.622, 5.97], [2.766, 3.223, 5.659], [8.082, 9.222, 8.937], [2.188, 3.916, 8.028], [7.623, 7.898, 9.765], [0.86, 2.49, 10.92], [8.873, 7.211, 5.411], [7.969, 4.474, 8.405], [9.904, 9.843, 5.399], [2.728, 4.519, 6.612], [3.015, 5.284, 10.005], [0.227, 0.651, 5.94], [0.451, 7.987, 6.78], [4.494, 1.259, 5.476], [8.177, 1.439, 17.464], [9.152, 10.056, 9.837], [8.395, 4.564, 9.94], [2.624, 8.326, 9.386], [1.598, 1.632, 9.792], [3.863, 6.542, 12.079], [8.563, 2.838, 6.017], [5.292, 2.325, 13.463], [8.208, 5.837, 5.987], [6.181, 1.744, 10.432], [2.876, 1.287, 7.564], [7.437, 3.672, 12.192], [8.455, 3.114, 7.63], [5.592, 3.574, 5.883], [4.855, 4.103, 11.535], [9.53, 8.482, 6.226], [0.432, 0.506, 7.555], [6.58, 5.996, 5.94], [1.726, 0.815, 5.277], [0.59, 7.461, 12.963], [4.114, 5.325, 6.874], [0.811, 6.047, 8.566], [7.326, 1.817, 5.601], [6.654, 7.236, 10.881], [5.809, 8.276, 11.87], [5.888, 3.649, 12.701], [4.176, 8.104, 11.717], [1.43, 6.865, 7.314], [8.298, 4.869, 11.538], [1.761, 5.754, 6.163], [1.804, 2.628, 13.843], [0.686, 3.956, 10.219], [8.563, 4.352, 5.331], [1.571, 7.757, 10.498], [5.712, 1.647, 7.715], [4.048, 8.419, 10.115], [5.797, 2.002, 6.144], [2.96, 3.594, 14.439], [2.737, 7.598, 7.945], [9.898, 2.016, 5.636], [7.681, 3.642, 22.931], [9.155, 10.641, 24.315], [9.192, 8.495, 20.196], [9.156, 3.641, 24.316], [1.317, 8.891, 23.212], [3.943, 9.028, 20.248], [-0.05, 5.389, 24.683], [2.43, 7.141, 22.928], [4.072, 7.106, 18.486], [5.151, 7.143, 22.734], [8.009, 1.892, 24.744], [2.758, 5.391, 24.742], [7.679, 7.144, 22.932], [9.882, 5.922, 14.899], [0.101, 7.07, 20.623], [9.823, 10.46, 17.057], [-0.05, 8.892, 24.686], [1.266, 3.453, 19.069], [5.15, 10.641, 22.734], [4.908, 10.767, 20.64], [8.75, 5.576, 17.568], [7.698, 5.268, 19.328], [-0.096, 3.64, 22.728], [5.199, 1.891, 24.691], [2.433, 3.641, 22.927], [8.01, 8.893, 24.744], [3.904, 3.64, 24.318], [6.041, 10.836, 18.868], [6.568, 1.892, 23.219], [2.757, 1.892, 24.741], [9.417, 10.798, 15.014], [6.441, 5.363, 21.075], [6.569, 5.392, 23.218], [6.347, 9.009, 21.057], [6.306, 10.836, 16.625], [-0.151, 10.486, 20.621], [-0.099, 10.64, 22.729], [4.63, 9.615, 16.702], [-0.098, 7.142, 22.729], [8.011, 5.394, 24.743], [7.518, 9.052, 19.375], [6.566, 8.892, 23.221], [1.32, 5.389, 23.212], [3.909, 1.952, 20.356], [-0.024, 6.564, 16.944], [4.922, 3.709, 20.626], [9.226, 5.593, 20.516], [3.901, 10.641, 24.319], [4.37, 1.348, 15.852], [6.716, 7.132, 19.195], [1.164, 5.373, 21.148], [5.021, 7.102, 20.463], [1.318, 1.892, 23.212], [9.155, 7.142, 24.315], [1.127, 8.887, 21.049], [5.199, 5.39, 24.688], [3.302, 4.556, 17.634], [3.902, 7.14, 24.318], [5.154, 3.64, 22.734], [7.463, 1.956, 19.298], [6.798, 10.066, 14.765], [0.345, 3.372, 14.19], [2.757, 8.891, 24.74], [1.969, 10.309, 16.64], [-0.05, 1.892, 24.683], [6.383, 1.91, 21.096], [0.754, 7.012, 18.748], [8.851, 3.346, 19.565], [0.063, 3.748, 20.592], [2.429, 10.641, 22.928], [7.678, 10.642, 22.931], [5.198, 8.891, 24.693], [2.923, 8.884, 12.433], [3.813, 6.164, 16.878], [0.47, 9.802, 11.785], [0.549, 5.465, 13.536], [6.645, 2.349, 15.83], [3.27, 10.34, 15.315], [0.676, 4.534, 16.697], [0.44, 10.38, 18.741], [4.966, 3.216, 15.193], [1.715, 3.096, 17.318], [9.003, 3.351, 15.979], [6.276, 3.708, 19.022], [-0.297, 8.5, 16.612], [8.444, 10.334, 12.407], [5.864, 4.64, 14.012], [3.976, 5.421, 20.566], [9.754, 4.973, 12.235], [0.093, 1.991, 16.896], [0.646, 1.822, 21.087], [1.982, 1.123, 14.362], [8.472, 10.899, 20.088], [2.351, 8.864, 18.454], [8.442, 9.478, 14.139]]}, "run_times": ["melt and quench of 2 cells with the learned potential PET-MAD, 64 runs (167 atoms): 2,096 to 5,328 s each on 4 vCPUs (AMD EPYC, Intel Xeon).", "r²SCAN relaxation, 128 runs (167 atoms): 142 to 1,165 s each on 16 vCPUs (AMD EPYC, Intel Xeon).", "HSE06 single point, 4 runs (167 atoms): 651 to 1,505 s each on 16 vCPUs (AMD EPYC, Intel Xeon)."]}